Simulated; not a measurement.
{"material": "amorphous Lu₀.₈Hf₀.₂O₁.₆ on GaN", "family": "amorphous insulators on GaN and silicon carbide", "design": {"channel": "GaN", "host": "Lu", "guest": "Hf", "share": 0.2, "nitrogen": 0}, "what": "one cell of amorphous Lu₀.₈Hf₀.₂O₁.₆", "formula": "Hf8Lu32O64", "method": "Quenched from the melt with the learned potential PET-MAD, which also gave the vibrations, and relaxed with its cell in r²SCAN (our DFT code). The gap with vibrations is from one snapshot, so its difference from the gap at rest is noisy. A gap is at Γ. It passes over one filled level for every 20 anions, and up to as many empty ones that are spread over fewer than ten atoms. The optical permittivity is from r²SCAN in VASP.", "check_against_measurements": {"summary": "Barriers for holes were compared with 18 photoemission values from three groups, mostly of simple oxides on GaN. A change of insulator within one group's values was 0.63 eV off, against 1.03 eV for predicting no change, but among the metal oxides alone it was hardly better than predicting no change. Barriers for electrons failed the same check (1.6 eV off, no better than no change), and oxynitrides, the interface's own dipole and the other properties are unchecked.", "properties": {"barrier for holes": {"bar": "missed, with an error in a change of 0.63 eV, where 0.5 was allowed and predicting no change gives 1.03", "least_change_taken_as_resolved": "0.65 eV"}}, "failed": {"barrier for electrons": "an error in a change of 1.63 eV, against a bar of 0.50 and 1.60 for predicting no change"}}, "caveats": ["The hybrid's gaps of these glasses can miss those of real films by about 2 eV either way. Silica's is 9.9 eV against a measured 8.9 (Afanas'ev and Stesmans, 2000), and MgO's barriers on GaN are 2.3 eV for holes and 0.1 for electrons, against a measured 1.2 and 2.8 (Supardan and colleagues, 2019)."], "caution": "Some of these results are doubtful; see the notes after them.", "quench_ps": 13.8, "partly_crystallised": true, "density_g_cm3": 9.176, "optical_permittivity_zz": 3.696, "gap_ev": {"r2scan": 4.11, "hse06": 5.234, "dielectric_dependent_pbe0": 6.164, "dielectric_dependent_pbe0_with_vibrations": 6.162}, "cations": {"Hf": {"anions_around": 5.875, "median_bond_angstrom": 2.096}, "Lu": {"anions_around": 6.188, "median_bond_angstrom": 2.231}}, "largest_force_left_ev_angstrom": 0.028, "structure_from_learned_potential": {"lattice_angstrom": [[11.32, 0.0, 0.0], [0.0, 11.32, 0.0], [0.0, 0.0, 11.32]], "sites_fractional": [["Hf", 0.0775, 0.7852, 0.05], ["O", 0.752, 0.2024, 0.6262], ["O", 0.3526, 0.915, 0.3245], ["Lu", 0.5052, 0.5268, 0.5264], ["Lu", 0.9962, 0.1894, 0.8583], ["O", 0.54, 0.0268, 0.4902], ["O", 0.4767, 0.7251, 0.202], ["Lu", 0.445, 0.3832, 0.2546], ["O", 0.4204, 0.7967, 0.9315], ["O", 0.4037, 0.805, 0.5485], ["O", 0.9952, 0.7152, 0.9026], ["Lu", 0.3513, 0.1755, 0.7629], ["O", 0.7735, 0.8914, 0.5499], ["O", 0.005, 0.1324, 0.0521], ["Lu", 0.3865, 0.7232, 0.3747], ["Hf", 0.179, 0.0752, 0.0394], ["Lu", 0.8602, 0.0356, 0.6295], ["O", 0.9196, 0.1002, 0.4661], ["Hf", 0.5597, 0.8975, 0.9002], ["Lu", 0.4856, 0.1472, 0.035], ["O", 0.2119, 0.5166, 0.8989], ["Hf", 0.2446, 0.5249, 0.7203], ["Lu", 0.8914, 0.5121, 0.2072], ["O", 0.561, 0.8335, 0.7353], ["O", 0.5919, 0.6853, 0.453], ["O", 0.5653, 0.9455, 0.0912], ["O", 0.1024, 0.1083, 0.3102], ["Lu", 0.3708, 0.7851, 0.7329], ["O", 0.1533, 0.9244, 0.1484], ["O", 0.0898, 0.3175, 0.4738], ["O", 0.907, 0.8841, 0.0843], ["O", 0.8433, 0.4967, 0.027], ["Lu", 0.1477, 0.8848, 0.3402], ["Lu", 0.2847, 0.3478, 0.4995], ["O", 0.9446, 0.3618, 0.8203], ["Lu", 0.5236, 0.4199, 0.8075], ["O", 0.3111, 0.5371, 0.5482], ["O", 0.2938, 0.359, 0.7093], ["Lu", 0.8456, 0.2649, 0.4421], ["Hf", 0.9959, 0.6947, 0.7103], ["O", 0.6403, 0.449, 0.2188], ["Hf", 0.8041, 0.4353, 0.7118], ["Lu", 0.578, 0.2112, 0.5393], ["Lu", 0.1003, 0.1314, 0.5022], ["Lu", 0.3824, 0.6108, 0.978], ["O", 0.4735, 0.3483, 0.4608], ["Lu", 0.35, 0.987, 0.515], ["O", 0.04, 0.1041, 0.6884], ["O", 0.7226, 0.833, 0.9371], ["Lu", 0.0057, 0.5066, 0.9399], ["Lu", 0.7107, 0.2688, 0.1802], ["Lu", 0.8965, 0.9066, 0.8929], ["Lu", 0.1878, 0.5598, 0.2051], ["O", 0.09, 0.411, 0.0858], ["O", 0.3243, 0.9781, 0.717], ["O", 0.2992, 0.1654, 0.5548], ["O", 0.0921, 0.9402, 0.9164], ["O", 0.1626, 0.9477, 0.5205], ["O", 0.8375, 0.0724, 0.8279], ["O", 0.7101, 0.692, 0.1228], ["O", 0.4644, 0.5491, 0.3405], ["O", 0.7968, 0.6151, 0.3313], ["O", 0.8638, 0.4226, 0.5437], ["O", 0.2431, 0.2157, 0.1258], ["O", 0.5215, 0.2425, 0.713], ["O", 0.0224, 0.6408, 0.1295], ["O", 0.6835, 0.2047, 0.376], ["Lu", 0.8453, 0.7783, 0.4166], ["O", 0.3473, 0.4747, 0.108], ["O", 0.8453, 0.5945, 0.7774], ["Lu", 0.9477, 0.0381, 0.2144], ["Lu", 0.0212, 0.5048, 0.4938], ["O", 0.1878, 0.1833, 0.8871], ["O", 0.9639, 0.877, 0.3188], ["O", 0.7602, 0.0528, 0.1976], ["O", 0.0704, 0.5297, 0.6818], ["O", 0.5201, 0.1994, 0.2137], ["O", 0.1774, 0.7423, 0.7227], ["O", 0.2632, 0.3839, 0.3133], ["O", 0.9615, 0.6839, 0.537], ["O", 0.632, 0.4767, 0.6522], ["O", 0.5574, 0.5489, 0.945], ["Lu", 0.3683, 0.8627, 0.1271], ["Lu", 0.6025, 0.0435, 0.3048], ["O", 0.2423, 0.7161, 0.0699], ["O", 0.6828, 0.8538, 0.305], ["O", 0.8877, 0.309, 0.2577], ["O", 0.9537, 0.8707, 0.7145], ["Lu", 0.6797, 0.1852, 0.827], ["O", 0.7011, 0.37, 0.8383], ["Lu", 0.1027, 0.2973, 0.2513], ["Lu", 0.252, 0.3498, 0.9937], ["Lu", 0.598, 0.8465, 0.5527], ["Hf", 0.6228, 0.6257, 0.2712], ["O", 0.2096, 0.7058, 0.3272], ["O", 0.4184, 0.2873, 0.9219], ["O", 0.3459, 0.0161, 0.0189], ["O", 0.4019, 0.5959, 0.7718], ["Hf", 0.7285, 0.87, 0.1336], ["O", 0.6637, 0.2075, 0.0124], ["O", 0.0462, 0.49, 0.3117], ["Lu", 0.7265, 0.6152, 0.9502], ["Lu", 0.1367, 0.9413, 0.7245], ["O", 0.5351, 0.0628, 0.8611]]}, "structure_after_r2scan": {"lattice_angstrom": [[11.573, 0.063, 0.037], [0.063, 11.18, -0.242], [0.037, -0.242, 11.266]], "sites_fractional": [["Hf", 0.0807, 0.7842, 0.043], ["O", 0.7636, 0.225, 0.6384], ["O", 0.3482, 0.9179, 0.3178], ["Lu", 0.5261, 0.5492, 0.5374], ["Lu", 0.9983, 0.1966, 0.8519], ["O", 0.541, 0.0373, 0.486], ["O", 0.4652, 0.7135, 0.1848], ["Lu", 0.4443, 0.3892, 0.2712], ["O", 0.4347, 0.7925, 0.9277], ["O", 0.4218, 0.8004, 0.5353], ["O", 0.991, 0.7084, 0.9004], ["Lu", 0.3449, 0.1724, 0.7606], ["O", 0.7792, 0.8975, 0.5468], ["O", 0.9925, 0.1041, 0.0263], ["Lu", 0.3787, 0.7293, 0.3611], ["Hf", 0.1749, 0.0703, 0.0287], ["Lu", 0.8638, 0.0378, 0.6357], ["O", 0.9207, 0.1031, 0.4749], ["Hf", 0.5726, 0.8959, 0.9012], ["Lu", 0.4833, 0.1497, 0.0395], ["O", 0.2236, 0.5222, 0.9065], ["Hf", 0.2357, 0.5506, 0.7253], ["Lu", 0.9097, 0.5009, 0.1987], ["O", 0.5767, 0.8399, 0.7295], ["O", 0.6415, 0.6801, 0.4633], ["O", 0.5619, 0.9478, 0.0991], ["O", 0.0975, 0.1056, 0.3151], ["Lu", 0.3937, 0.7844, 0.7295], ["O", 0.1382, 0.9345, 0.1469], ["O", 0.0862, 0.3119, 0.4743], ["O", 0.9118, 0.8721, 0.0915], ["O", 0.8534, 0.4832, 0.0226], ["Lu", 0.144, 0.8862, 0.3363], ["Lu", 0.2823, 0.348, 0.5113], ["O", 0.9364, 0.3631, 0.8104], ["Lu", 0.4953, 0.4133, 0.7883], ["O", 0.2196, 0.5244, 0.549], ["O", 0.3106, 0.3716, 0.7146], ["Lu", 0.8599, 0.2705, 0.4391], ["Hf", 0.9385, 0.6868, 0.7232], ["O", 0.6343, 0.4536, 0.2135], ["Hf", 0.7977, 0.4072, 0.7022], ["Lu", 0.589, 0.2417, 0.5425], ["Lu", 0.0998, 0.1272, 0.5095], ["Lu", 0.3946, 0.6189, 0.0206], ["O", 0.4646, 0.3636, 0.4683], ["Lu", 0.3554, 0.9893, 0.5139], ["O", 0.0428, 0.0914, 0.6928], ["O", 0.7368, 0.8689, 0.9415], ["Lu", 0.0144, 0.5103, 0.9336], ["Lu", 0.71, 0.2742, 0.1879], ["Lu", 0.9089, 0.9399, 0.9115], ["Lu", 0.1823, 0.5604, 0.2074], ["O", 0.0884, 0.4078, 0.0851], ["O", 0.3245, 0.9732, 0.711], ["O", 0.2881, 0.1639, 0.5632], ["O", 0.1076, 0.9227, 0.9116], ["O", 0.1708, 0.942, 0.5171], ["O", 0.8366, 0.0913, 0.8272], ["O", 0.6879, 0.6897, 0.1], ["O", 0.4756, 0.5661, 0.3547], ["O", 0.804, 0.6217, 0.2979], ["O", 0.874, 0.4305, 0.5455], ["O", 0.2273, 0.2128, 0.125], ["O", 0.5193, 0.2245, 0.7132], ["O", 0.0319, 0.6356, 0.1207], ["O", 0.6926, 0.214, 0.3786], ["Lu", 0.8469, 0.7693, 0.4173], ["O", 0.3438, 0.4726, 0.1248], ["O", 0.8026, 0.5889, 0.7724], ["Lu", 0.9492, 0.0314, 0.2155], ["Lu", 0.0404, 0.5095, 0.5053], ["O", 0.185, 0.1884, 0.8847], ["O", 0.9634, 0.8762, 0.327], ["O", 0.7638, 0.0445, 0.1999], ["O", 0.054, 0.5498, 0.7226], ["O", 0.5201, 0.2051, 0.222], ["O", 0.2163, 0.7358, 0.7305], ["O", 0.2667, 0.3775, 0.3223], ["O", 0.9516, 0.6815, 0.5447], ["O", 0.6299, 0.4298, 0.6249], ["O", 0.5298, 0.542, 0.9254], ["Lu", 0.3748, 0.876, 0.1237], ["Lu", 0.6054, 0.0477, 0.3034], ["O", 0.2443, 0.7299, 0.0789], ["O", 0.6717, 0.8447, 0.3002], ["O", 0.8918, 0.3045, 0.2527], ["O", 0.9475, 0.8701, 0.729], ["Lu", 0.6736, 0.1902, 0.8361], ["O", 0.6842, 0.3824, 0.8419], ["Lu", 0.1109, 0.2936, 0.2622], ["Lu", 0.2528, 0.3513, 0.9969], ["Lu", 0.6076, 0.856, 0.5436], ["Hf", 0.6308, 0.6327, 0.267], ["O", 0.206, 0.7051, 0.3339], ["O", 0.4154, 0.2823, 0.9234], ["O", 0.3416, 0.0213, 0.0152], ["O", 0.4187, 0.5876, 0.6982], ["Hf", 0.732, 0.8643, 0.1288], ["O", 0.659, 0.2119, 0.0207], ["O", 0.0508, 0.4912, 0.3183], ["Lu", 0.71, 0.5595, 0.9453], ["Lu", 0.1409, 0.9145, 0.7163], ["O", 0.5398, 0.06, 0.8706]]}, "notes_on_the_results": {"known_limit": "Against 12 measured cases on GaN and SiC, ten of this method's conduction edges were within about 0.8 eV, as often high as low. MgO's was about 3 eV too low, and that of an oxide of Al and Ti 1.5 eV too high. So a change in the barrier for electrons between insulators was no better than predicting none. "}, "run_times": ["r²SCAN and HSE06 on the channel's crystal in our DFT code (4 atoms): 11 s on 16 vCPUs (Intel Xeon).", "melt, quench and vibrations of the glass with PET-MAD, 6 runs (104 atoms): 2,492 to 2,646 s each on 4 vCPUs (AMD EPYC).", "r²SCAN relaxation of the glass in our DFT code, 6 runs (104 atoms): 141 to 782 s each on 16 vCPUs (AMD EPYC, Intel Xeon).", "levels of the glass in our DFT code, once with HSE06 and twice with dielectric-dependent PBE0, 6 runs (104 atoms): 577 to 1,160 s each on 16 vCPUs (AMD EPYC, Intel Xeon).", "melt and quench of the insulator on the channel with PET-MAD, 10 runs (281 atoms): 1,081 to 1,818 s each on 16 vCPUs (AMD EPYC).", "r²SCAN relaxation of the stack in our DFT code, 10 runs (371 atoms): 365 to 853 s each on 16 vCPUs (AMD EPYC, Intel Xeon)."]}